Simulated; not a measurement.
{"formula": "MgP4O6Cl10", "space_group": "P-1", "property": "band gap under pressure", "method": {"name": "r²SCAN+rVV10, from cells of slightly less and more volume with the shape and atoms relaxed, at 0 K", "program": "dft", "known_error": "In our tests of r²SCAN on nine mostly stiff crystals without moments, the gap's dE/d ln V was on average 1.0 eV from the measured one and its dE/dP 7 meV per GPa, though a soft crystal's error per GPa can be many times that."}, "notes": ["Its molecules, chains or layers are only weakly bound to one another, so the modulus, and any slope per GPa, is rough.", "The remaining notes are on the crystal's structure and ground state.", "The gap in r²SCAN+rVV10 is typically 20 to 30% too narrow, by our tests."], "caution": "Some of these results are doubtful; see the notes after them.", "structure": {"cell": {"a": 9.792, "b": 10.677, "c": 11.229, "alpha": 110.49, "beta": 94.04, "gamma": 117.8}, "sites": [["Mg", "2i", 0.2421, 0.0161, 0.4456], ["P", "2i", 0.0163, 0.157, 0.4143], ["P", "2i", 0.0943, 0.2921, 0.8238], ["P", "2i", 0.3832, 0.7644, 0.3548], ["P", "2i", 0.4476, 0.1715, 0.2506], ["O", "2i", 0.0206, 0.8387, 0.3016], ["O", "2i", 0.142, 0.9632, 0.586], ["O", "2i", 0.169, 0.1699, 0.4626], ["O", "2i", 0.3072, 0.8549, 0.4085], ["O", "2i", 0.3216, 0.057, 0.2842], ["O", "2i", 0.4571, 0.1913, 0.5729], ["Cl", "2i", 0.0064, 0.87, 0.778], ["Cl", "2i", 0.0463, 0.254, 0.9813], ["Cl", "2i", 0.0453, 0.3711, 0.5106], ["Cl", "2i", 0.1025, 0.4913, 0.8578], ["Cl", "2i", 0.2319, 0.5372, 0.3168], ["Cl", "2i", 0.3174, 0.3408, 0.8357], ["Cl", "2i", 0.3422, 0.8119, 0.7099], ["Cl", "2i", 0.3896, 0.1156, 0.0574], ["Cl", "2i", 0.3889, 0.7478, 0.168], ["Cl", "2i", 0.4949, 0.3891, 0.3408]], "relaxed_in": "r²SCAN+rVV10", "starting_structure": "a measured one from the Crystallography Open Database"}, "values": {"gap_slope_with_pressure_meV_per_GPa": 15.3, "gap_slope_with_log_volume_eV": -0.15, "least_direct_gap_slope_with_log_volume_eV": -0.15, "hydrostatic_bulk_modulus_GPa": 9.6}, "ground_state": {"method": "r²SCAN+rVV10", "program": "dft", "energy_above_hull_meV_per_atom": 0, "band_gap_eV": 4.34, "magnetic_order": "none"}, "notes_on_the_results": {"notes": ["With 2% less and more volume (steps of 0.02 in ln V), and the shape and atoms relaxed, the pressure changes by +0.21 and −0.17 GPa, which is a bulk modulus of 9.6 GPa. Each 1% of volume changes a by 0.20%, b by 0.41% and c by 0.18%, and the angles too.", "The r²SCAN+rVV10 gap changes by +3 meV when squeezed and by −3 meV when stretched, so dE/d ln V is −0.15 eV and dE/dP is 15.3 meV per GPa.", "The gap stays direct, so the least direct gap has nearly the same slope.", "A slope of under 1 eV in the volume is within the method's error, so even its sign is unsure."]}, "run_times": {"this_property": ["r²SCAN+rVV10 relaxation in a fixed cell, 11 runs (42 atoms, 48 k-points): from 39 s (1 step) to 3.1 min (8 steps) on 16 vCPUs, summing to 20 min.", "r²SCAN+rVV10 single point with band energies, 3 runs (42 atoms, 12 k-points, bands at 70 k-points): 44 s each on 16 vCPUs (AMD EPYC), summing to 2.2 min.", "Together these used 6.0 vCPU-hours."]}}